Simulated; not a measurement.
{"formula": "FeBrF3", "space_group": "P2_1", "property": "magnetic ground state among collinear orders", "method": {"name": "r²SCAN+U+rVV10 (U = 2.5 eV on Fe)", "program": "dft", "known_error": "On oxides and halides with a U in our tests, it told rightly whether a magnet has a net moment or is an antiferromagnet in 158 of 184, missed measured ordered moments by 0.3 μB on average, and gave an order to 10 of 11 that really have none. Its competing phases and elements may have used any of our builds. Put on one zero, their energies agreed within 0.13 meV per atom in nine of ten, but about one magnetic run in fifty ended in another state."}, "notes": ["The moments are spins alone, and a site's is that within a sphere whose radius is about 0.4 of its atom's shortest bond.", "A label such as F2 counts that element's sites, in the structure's order."], "caution": "Some of these results are doubtful; see the notes after them.", "values": {"magnetic_order": "antiferromagnetic", "kind_of_order_is_decided_in_this_method": true, "net_moment_μB_per_formula_unit": 0.0, "site_moments_μB": {"Fe": [3.83, -3.83], "Br": [0.05, -0.05], "F2": [0.24, -0.24]}, "list_of_orders": [{"order": "the ground state's order (spins opposed in all of the Fe–Fe pairs at 3.71 Å, all at 3.77 Å and none at 6.01 Å)", "energy_meV_per_magnetic_atom": -88}, {"order": "spins opposed in all of the Fe–Fe pairs at 3.71 Å, all at 3.77 Å and all at 6.01 Å", "energy_meV_per_magnetic_atom": -84}, {"order": "spins opposed in none of the Fe–Fe pairs at 3.71 Å, all at 3.77 Å and all at 6.01 Å", "energy_meV_per_magnetic_atom": -48}, {"order": "spins opposed in none of the Fe–Fe pairs at 3.71 Å, all at 3.77 Å and none at 6.01 Å", "energy_meV_per_magnetic_atom": -45}, {"order": "parallel spins", "energy_meV_per_magnetic_atom": 0}]}, "structure": {"cell": {"a": 5.396, "b": 4.967, "c": 6.821, "beta": 114.68}, "sites": [["Fe", "2a", 0.2227, 0, 0.4425], ["Br", "2a", 0.4556, 0.9054, 0.9542], ["F", "2a", 0.0713, 0.2785, 0.5565], ["F", "2a", 0.0884, 0.1008, 0.1692], ["F", "2a", 0.4266, 0.6794, 0.4492]], "relaxed_in": "r²SCAN+U+rVV10 (U = 2.5 eV on Fe)", "starting_structure": "a calculated one from the Alexandria database"}, "ground_state": {"method": "r²SCAN+U+rVV10", "program": "dft", "energy_above_hull_meV_per_atom": 180}, "notes_on_the_results": {"notes": ["By their coarse meshes of k-points, the list's energies can be several meV off.", "Spins are opposed in all of the Fe–Fe pairs at 3.71 Å and in all at 3.76 Å. The pairs that F bridges at over 140° are Fe–F–Fe at 3.71 Å (148°) and 3.76 Å (154°), all opposed.", "This is the lowest state found from 13 collinear starts. The list's distances and energies, per Fe, are from rougher runs with fewer k-points, on the structure to which parallel spins first relaxed. With the two compared states relaxed and with the full k-points, this state lies 89 meV per Fe below parallel spins. The list leaves out further states, from −42 up.", "The electrons with a U may settle in several states, and this is the lowest that a search found in this cell.", "The crystal comes out as a metal with its U, which suits insulators: a U favours moments, and an order of charges or orbitals that would open a gap can be missed."]}}